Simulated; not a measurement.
{"formula": "Sr4Mn3O10", "space_group": "Cmce", "property": "orbital make-up of the electronic states", "method": {"name": "r²SCAN+U (U = 1.7 eV on Mn), with Löwdin's projections of the states", "program": "our DFT code", "known_error": "In our tests on eleven compounds of Cr to Ni, VASP's U, which acts on other orbitals than our DFT code's, gave the d states 1 to 9 points more of the valence edge, in one made the lowest empty state another band's, and moved the d states' centre up by up to 0.4 eV and the anion's p down by up to 0.6 in the five where those were compared, while another choice of orbitals often changes a share by 10 to 60% of itself."}, "notes": ["Our DFT code projects the states on free atoms' orbitals, made orthogonal by Löwdin's method, and our own script averages over energy, so counts and shares are approximate.", "A shell's centre is the mean energy of the middle 80% of its filled states, over all its element's atoms, and its marks are the means around their 10% and 90% points. Its count includes its share of the bonds, so a formally empty shell has one too.", "What a shell has below the lowest energy that is counted, as in the 2s bands of N, O and F, is left out, so its count can be short.", "Energies are from the valence-band top, and states are counted down to −12 eV. A shell may have gaps between its marks, so its centre is a mean and needn't be a level. Weight in a distant band can pull a mark far out, and the centre too.", "The U lowers the filled states of the shell that it acts on and raises the empty ones, so these figures depend on its size.", "The shares of the highest filled and the lowest empty state are means over any states that are degenerate with them. Those within 0.3 eV can differ, since a flatter band nearby can outweigh that state.", "The rest of the states lies in shells that aren't named, such as most elements' outer s, or in no orbital, as between the atoms. Most metals' empty p shells aren't projected on, so their neighbours' counts and shares take in part of that weight.", "The empty d shell of Sr is projected on for the shares, and not for the counts.", "The d shell of Sr is wide enough to take in part of the neighbours' states, so its weight in the filled states can be too high.", "The remaining notes are on the crystal's structure and ground state.", "In our tests on oxides, the gap in r²SCAN with a U missed measured ones by 0.5 eV on average, and was about as often too wide as too narrow.", "r²SCAN+U can choose the wrong magnetic order, or give one to a crystal that really has none."], "caution": "The crystal's structure or ground state is in some doubt; see the notes after the results.", "structure": {"cell": {"a": 5.477, "b": 12.416, "c": 12.588}, "sites": [["Sr", "8f", 0, 0.0319, 0.358], ["Sr", "8f", 0, 0.2389, 0.1144], ["Mn", "4a", 0, 0, 0], ["Mn", "8f", 0, 0.1297, 0.8477], ["O", "8e", 0.25, 0.3825, 0.25], ["O", "8f", 0, 0.0364, 0.1461], ["O", "8f", 0, 0.2258, 0.3457], ["O", "16g", 0.2285, 0.1087, 0.9634]], "relaxed_in": "r²SCAN+U (U = 1.7 eV on Mn)", "starting_structure": "a measured one from the Crystallography Open Database"}, "values": {"filled_shells": {"Mn 3d": {"electrons_per_atom": 4.8, "centre_eV": -3.71, "lower_mark_eV": -5.4, "upper_mark_eV": -0.8}, "O 2p": {"electrons_per_atom": 5.1, "centre_eV": -2.21, "lower_mark_eV": -4.7, "upper_mark_eV": -0.4}}, "shares_within_0.3_eV_of_the_valence_band_top_percent": {"O 2p": 83, "Mn 3d": 13, "Sr 4d": 3, "the rest": 2}, "shares_within_0.3_eV_of_the_conduction_band_bottom_percent": {"Mn 3d": 63, "O 2p": 28, "Sr 4d": 3, "the rest": 6}, "shares_of_the_highest_filled_state_percent": {"O 2p": 78, "Mn 3d": 18, "Sr 4d": 2, "the rest": 2}, "shares_of_the_lowest_empty_state_percent": {"Mn 3d": 65, "O 2p": 27, "Sr 4d": 3, "the rest": 5}}, "ground_state": {"method": "r²SCAN+U", "program": "our DFT code", "energy_above_hull_meV_per_atom": 4, "magnetic_order": "antiferromagnetic"}, "notes_on_the_results": {"notes": ["The remaining notes are on the crystal's structure and ground state.", "In rougher runs, whose k-points may differ, another magnetic order has nearly the lowest one's energy, and a gap in r²SCAN+U that is about 0.5 eV narrower."]}, "run_times": {"this_property": ["Our DFT code, r²SCAN+U single point with density of states, 2 runs (34 atoms, 75 k-points, 605-point k-mesh for the density of states, spin-polarised): 3.6 to 4.2 min each on 16 vCPUs (AMD EPYC).", "Of these, the runs added for the analysis of the shells (methods run: r²SCAN+U) used 57 vCPU-minutes.", "Of these, the runs added for the analysis of the band edges (methods run: r²SCAN+U) used 68 vCPU-minutes.", "A calculation may also rest on runs that weren't added for it."]}}